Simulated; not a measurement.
{"formula": "TiPtCu2Zn", "space_group": "P2_1/m", "property": "orbital make-up of the electronic states", "method": {"name": "r²SCAN, with Löwdin's projections of the states", "program": "our DFT code", "known_error": "In our tests on 61 crystals, our DFT code and VASP agreed within 0.05 eV on a centre and 1 point on a share nine times in ten, but another choice of orbitals often changes a share by 10 to 60% of itself, and typically moves a centre by 0.1 eV, or by 0.3 for an early metal's d and 0.7 for a metal's p."}, "notes": ["Our DFT code projects the states on free atoms' orbitals, made orthogonal by Löwdin's method, and our own script averages over energy, so counts and shares are approximate.", "A shell's centre is the mean energy of the middle 80% of its filled states, over all its element's atoms, and its marks are the means around their 10% and 90% points. Its count includes its share of the bonds, so a formally empty shell has one too.", "In our tests against measurement (in arXiv:1505.05245 and arXiv:2007.11150), r²SCAN put the d states of Zn and Cd 1.6 to 3.2 eV too high.", "Energies are from the Fermi level, and states are counted down to −12 eV, or −17 for Ti 3d and Zn 3d. A shell may have gaps between its marks, so its centre is a mean and needn't be a level. Weight in a distant band can pull a mark far out, and the centre too.", "Densities of states are of both spins, and are converged to about 5%, except beside narrow peaks and in dips. Those at the Fermi level are averaged over about 0.1 eV, so beside a steep edge they take in its tail.", "The rest of the states lies in shells that aren't named, such as most elements' outer s, or in no orbital, as between the atoms. Most metals' empty p shells aren't projected on, so their neighbours' counts and shares take in part of that weight.", "These states are calculated without spin–orbit coupling, which would split Pt 5d."], "structure": {"cell": {"a": 4.663, "b": 4.407, "c": 6.989, "beta": 109.28}, "sites": [["Ti", "2e", 0.2376, 0.25, 0.2087], ["Pt", "2e", 0.0689, 0.25, 0.8025], ["Cu", "2e", 0.4583, 0.25, 0.6005], ["Cu", "2e", 0.8381, 0.25, 0.4059], ["Zn", "2e", 0.6524, 0.25, 0.9983]], "relaxed_in": "r²SCAN", "starting_structure": "a calculated one from the Alexandria database"}, "values": {"filled_shells": {"Ti 3d": {"electrons_per_atom": 3.1, "centre_eV": -2.44, "lower_mark_eV": -5.7, "upper_mark_eV": -0.3}, "Pt 5d": {"electrons_per_atom": 9.1, "centre_eV": -4.16, "lower_mark_eV": -5.9, "upper_mark_eV": -2.1}, "Cu 3d": {"electrons_per_atom": 9.7, "centre_eV": -3.23, "lower_mark_eV": -4.6, "upper_mark_eV": -2.2}, "Zn 3d": {"electrons_per_atom": 9.9, "centre_eV": -7.88, "lower_mark_eV": -8.2, "upper_mark_eV": -7.0}}, "states_at_the_fermi_level_per_eV_per_atom": 0.39, "mean_states_per_eV_per_atom_in_ranges_from_the_fermi_level": {"−1.5 to 0 eV": 0.44, "−0.3 to 0 eV": 0.41, "0 to 0.3 eV": 0.42, "0 to 1.5 eV": 0.82}, "shares_at_the_fermi_level_percent": {"Ti 3d": 51, "Cu 3d": 9, "Pt 5d": 9, "the rest": 30}, "states_at_the_fermi_level_per_eV_per_atom_of_its_element": {"Ti 3d": 0.99, "Pt 5d": 0.18, "Cu 3d": 0.092, "Zn 3d": 0.01}}, "ground_state": {"method": "r²SCAN", "program": "our DFT code", "energy_above_hull_meV_per_atom": 84, "magnetic_order": "none"}, "notes_on_the_results": {"notes": ["Within 1.5 eV of the Fermi level the density of states, per eV and atom and averaged over about 0.1 eV, is highest (1.42) at +1.20 eV. Within 1.5 eV of the Fermi level it is lowest (0.39) at the Fermi level."]}, "run_times": {"this_property": ["Our DFT code, r²SCAN single point with density of states (10 atoms, 384 k-points, 2,250-point k-mesh for the density of states): 35 s on 16 vCPUs (AMD EPYC)."]}}